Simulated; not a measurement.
{"formula": "BeZnGe2As4", "space_group": "I-4", "property": "refractive index and optical absorption", "method": {"name": "r²SCAN by independent particles, moved to HSE06's gap, without excitons, local fields, phonons or spin–orbit coupling", "program": "dft", "known_error": "In our tests on 54 crystals with direct gaps over 1.2 eV, it missed the refractive index measured below the gap by 3% on average, while Abbe numbers were about a quarter too high, and absorption near the edge was often only half the measured."}, "notes": ["The onsets share the error of HSE06's gap. In our tests on 150 semiconductors to which it gave 1 to 4 eV, HSE06 missed the measured gap by 0.3 eV on average, and was up to about 1 eV too narrow in ionic ones."], "caution": "Some of these results are doubtful; see the notes after them.", "values": {"refractive_index_at_long_wavelengths": 3.35, "electronic_permittivity": 11.2, "refractive_index_at_589_nm": 4.13, "refractive_index_at_589_nm_by_polarisation": {"across c": 4.11, "along c": 4.18}, "birefringence_at_long_wavelengths": 0.003, "birefringence_at_589_nm": 0.07, "abbe_number": null, "onset_of_direct_absorption_at_1_per_μm_eV": 1.66, "onset_above_band_gap_eV": 0.36, "onset_of_direct_absorption_at_10_per_μm_eV": 2.27, "direct_absorption_at_589_nm_per_μm": 5.0, "efficiency_of_an_ideal_solar_cell_0.5_μm_thick_by_direct_absorption_percent": 21.3}, "structure": {"cell": {"a": 5.53, "c": 11.051}, "sites": [["Be", "2a", 0, 0, 0], ["Zn", "2c", 0, 0.5, 0.25], ["Ge", "2b", 0, 0, 0.5], ["Ge", "2d", 0, 0.5, 0.75], ["As", "8g", 0.2363, 0.2369, 0.12]], "relaxed_in": "r²SCAN", "starting_structure": "a calculated one from the Open Quantum Materials Database"}, "ground_state": {"method": "r²SCAN", "program": "dft", "energy_above_hull_meV_per_atom": 9, "magnetic_order": "none"}, "notes_on_the_results": {"notes": ["Every transition is moved up by 0.42 eV, which makes the least direct gap 1.60 eV, as in HSE06. The band gap in HSE06 is 1.30 eV, and without phonons nothing is absorbed between the two.", "The transition across r²SCAN's least direct gap, at Γ, is allowed: its Kane energy 2|p|²/m is 7.6 eV, as a mean over polarisations (11 across c and 0.00 along c). That is summed over the 2 transitions within about 0.03 eV of the lowest. Another strong transition lies only 0.05 eV higher, and isn't counted.", "The polarisations' onsets lie close together: their spread, from where one reaches 1 per μm to where all do, is 0.06 eV.", "Up to 9 eV, the mean ε₂, smoothed, has peaks of 12 at 2.7 eV and 18 at 5.2 eV.", "Light of 589 nm lies above the direct gap, so the index there is the real part of a complex one, which we haven't tested and which can change fast with the wavelength. The mean index rises by 0.5854 from 656 to 486 nm, for an Abbe number of 5.4, which doesn't count, since the crystal absorbs at or near those wavelengths.", "Sunlight (AM1.5G) offers 35.7 mA/cm² above the band gap of 1.30 eV, of which a film 500 nm thick on a mirror, with no reflection at its front, absorbs 23.2. With only the radiative loss of a perfect absorber with that gap, a film's efficiency would be 21.3%. That counts only direct absorption. With so indirect a gap a real film also absorbs with a phonon's help, as silicon does, and could be far more efficient.", "Spin–orbit coupling, which is left out, narrows the least direct gap by 0.12 eV, and may move the onsets by as much.", "The remaining notes are on the crystal's structure and ground state.", "At its size, the gap in r²SCAN is typically 20 to 40% too narrow, by our tests, and can be under half the real one."]}, "run_times": {"this_property": ["HSE06 single point with band energies (8 atoms, 5×5×5 k-mesh, bands at 3 k-points): 66 s on 16 vCPUs (AMD EPYC).", "r²SCAN single point with independent-particle optics, 2 runs (8 atoms, 5×5×5 k-mesh): 7 s (1 k-point for the optics, 12 empty bands) and 2.0 min (33 empty bands) on 4 vCPUs (AMD EPYC).", "Together these used 26 vCPU-minutes."]}}